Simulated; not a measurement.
{"formula": "Pr2Be2GeO7", "space_group": "P-42_1m", "property": "piezoelectric response", "method": {"name": "r²SCAN, from the Berry phases and stresses of strained cells, the Born charges and the vibrations at Γ, at 0 K", "program": "our DFT code", "known_error": "In our tests of r²SCAN on three crystals like wurtzite, d₃₃ was 2 to 20% from the measured one, and a soft crystal's coefficients, or those whose electrons' and atoms' parts largely cancel, can be much further off; none of those tests used our PAW files with 4f in the core."}, "notes": ["The coefficients are the independent ones of one domain, in Voigt's notation, with x along a and y in the plane of a and b. e is for a held strain, and d for a free crystal. Both change sign in the inverted crystal.", "The remaining notes are on the crystal's structure and ground state.", "Pr is calculated as trivalent, with its 4f electrons held in the core, so their moment and levels are left out. Its PAW file is pslibrary's, regenerated with an added f projector that was set by agreement with VASP.", "Pr's filled 4f level can really lie above the anions' bands, and narrow the gap greatly.", "The gap in r²SCAN is usually too narrow, unless a real 4f level lies inside it."], "values": {"largest_longitudinal_e_C_per_m2": 0.24, "largest_longitudinal_d_pC_per_N": 1.5, "largest_shear_d_pC_per_N": 2.6, "size_of_hydrostatic_d_pC_per_N": 0.0, "largest_longitudinal_g_mV_m_per_N": 15.1, "largest_thickness_coupling_k2_percent": 0.2, "largest_shear_thickness_coupling_k2_percent": 0.6, "largest_clamped_film_e31f_C_per_m2": 0.26, "largest_harvesting_figure_GPa": 0.73, "e_C_per_m2": {"e14": 0.2, "e36": 0.23}, "d_pC_per_N": {"d14": 2.6, "d36": 2.6}, "elastic_constants_GPa": {"C11": 275, "C12": 116, "C13": 96.9, "C33": 249, "C44": 78.2, "C66": 89.9}}, "structure": {"cell": {"a": 7.627, "c": 4.925}, "sites": [["Pr", "4e", 0.1597, 0.6597, 0.4956], ["Be", "4e", 0.367, 0.867, 0.0392], ["Ge", "2a", 0, 0, 0], ["O", "2c", 0, 0.5, 0.8324], ["O", "4e", 0.3583, 0.8583, 0.7196], ["O", "8f", 0.0769, 0.1732, 0.7987]], "relaxed_in": "r²SCAN", "starting_structure": "a measured one from the Crystallography Open Database"}, "ground_state": {"method": "r²SCAN", "program": "our DFT code", "energy_above_hull_meV_per_atom": 0, "magnetic_order_without_4f_moments": "none"}, "notes_on_the_results": {"notes": ["The longitudinal e is largest in size along (x, y, z) = (0.58, 0.58, 0.58), at +0.24 C/m². Of that, +0.08 comes from the electrons with the atoms held, and +0.16 from the atoms' shifts, to which the vibration at 178 cm⁻¹ (40% Pr, 33% Ge and 22% O, by kinetic energy) gives +0.12.", "A plate's most nearly longitudinal thickness vibration has a coupling k² of up to 0.2%, with the plate's normal along (x, y, z) = (0.56, 0.56, 0.62). Along it, the static permittivity with the cell held is 10.9, and the stiffness against stretching is 265 GPa. A shear thickness vibration's k² is up to 0.6%, with the normal along (x, y, z) = (0.68, 0.00, 0.73). Its motion is along (x, y, z) = (0.00, 1.00, 0.00), with an e of 0.22 C/m² in size and a stiffness at zero field of 83.6 GPa. The static permittivity along that normal is 10.6.", "In a film that its substrate holds in the plane, the transverse coefficient e₃₁,f, which is the charge on its faces for a stretch in the plane, is up to 0.26 C/m² in size, with the film's normal along (x, y, z) = (0.41, 0.41, 0.82). With that normal, e₃₁,f is −0.26 C/m² for a stretch along (x, y, z) = (0.71, −0.71, 0.00), against −0.06 for one across that. Of the −0.26, −0.09 comes from the electrons with the atoms held, and −0.17 from the atoms' shifts, to which the vibration at 196 cm⁻¹ (47% Pr, 30% Ge and 23% O, by kinetic energy) gives −0.15. The harvesting figure e₃₁,f²/ε is up to 0.73 GPa, with the normal along (x, y, z) = (0.37, 0.37, 0.85), where the film's relative permittivity is 10.3.", "In size, the largest longitudinal d is 1.5 pC/N, along (x, y, z) = (0.58, 0.58, 0.58). The largest voltage coefficient g of a plate with electrodes on its faces, which is d over the free crystal's permittivity, both along its normal, is 15.1 mV m/N, along (x, y, z) = (0.56, 0.56, 0.60). The largest shear coefficient of any cut is 2.6 pC/N in size, with the field along c, and the shear in the plane normal to the field. The crystal isn't polar, so an equal pressure on all sides gives no polarisation."]}, "run_times": {"this_property": ["Our DFT code, r²SCAN DFPT Γ-point phonons, permittivity and Born charges with their ground state (24 atoms, 45 k-points, 96-point k-mesh for the field's response in a reduced basis): 6.4 min on 16 vCPUs (AMD EPYC).", "Our DFT code, r²SCAN single point with Berry-phase polarisation, 4 runs (24 atoms, 80 k-points): 26 to 44 s each on 4 vCPUs, summing to 2.2 min.", "Our DFT code, r²SCAN single point with Berry-phase polarisation (24 atoms, 80 k-points): 15 s on 16 vCPUs (AMD EPYC).", "Together these used 1.9 vCPU-hours."]}}